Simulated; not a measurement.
{"formula": "Cu3InO6", "space_group": "Cmmm", "property": "pair of antisites", "of": {"defect": "Cu and In on each other's sites", "charge": 0}, "method": {"name": "r²SCAN supercell, relaxed in a fixed cell", "program": "dft", "known_error": "It wasn't checked against measurement; in our tests larger cells changed it by up to 0.52 eV, and may change it by more where the two atoms aren't neighbours or leave their sites."}, "notes": ["Two nearby atoms of unlike elements, from among Cu and In, were exchanged in an antiferromagnetic supercell of 120 atoms that repeats every 11.5 Å, and all atoms were relaxed in the fixed cell.", "Only the neutral defect was calculated, though in a crystal with a gap a charged one may cost less.", "An element's sites are numbered in the order in which the structure lists them.", "The remaining notes are on the crystal's structure and ground state.", "r²SCAN can choose the wrong magnetic order, or give one to a crystal that really has none."], "caution": "The crystal's structure or ground state is in some doubt; see the notes after the results.", "structure": {"cell": {"a": 6.859, "b": 9.628, "c": 3.141}, "sites": [["Cu", "2a", 0, 0, 0], ["Cu", "4f", 0.25, 0.25, 0.5], ["In", "2b", 0.5, 0, 0], ["O", "4j", 0, 0.3475, 0.5], ["O", "8p", 0.1938, 0.1276, 0]], "relaxed_in": "r²SCAN", "starting_structure": "a calculated one from the Alexandria database"}, "values": {"energy_to_exchange_two_nearby_atoms_eV": 0.82}, "ground_state": {"method": "r²SCAN", "program": "dft", "energy_above_hull_meV_per_atom": 40, "magnetic_order": "antiferromagnetic"}, "notes_on_the_results": {"notes": ["The cheapest pair is Cu2–In (3.35 Å), whose exchange takes 0.82 eV.", "The mean distance to the atoms that were nearest to each site goes from 1.99 to 2.14 Å with In on Cu2's site (6 O) and from 2.15 to 1.92 Å with Cu on In's site (4 O).", "The exchanged atoms' moments: Cu +0.0 μB, against −0.9 on its own site. Each is counted in a sphere whose size follows the atom's shortest bond, so part of a change can come from that. It has a net moment of 2.00 μB. The crystal's gap in r²SCAN is 0.46 eV, and the swap leaves no level deep in it, and no free electrons or holes.", "A learned potential (PET-OMat) gave DFT its first guess, and found no other low minimum by pushing the atoms around this pair, leaving aside any in which it goes back. A further pair was relaxed only with that potential, which puts Cu1–In (3.43 Å) higher, though it can misrank them.", "The remaining notes are on the crystal's structure and ground state.", "Without a U, the gap in r²SCAN of a compound with moments on an open d shell can be several times too narrow."]}, "run_times": {"this_property": ["The learned potential PET-OMat, relaxations of a supercell with an antisite pair (120 atoms, 2 defect positions): 74 s on 16 vCPUs (AMD EPYC).", "r²SCAN relaxation in a fixed cell, 2 runs (120 atoms, 8 k-points, spin-polarised, 5 steps): 87 s to 2.5 min each on 16 vCPUs (AMD EPYC).", "r²SCAN single point, 3 runs (120 atoms, spin-polarised): from 2.2 min (8 k-points) to 6.0 min (36 k-points) on 16 vCPUs (AMD EPYC), summing to 11 min.", "r²SCAN single point, 2 runs (20 atoms, spin-polarised): 34 s (48 k-points) and 76 s (6×6×6 k-mesh) on 4 vCPUs (Intel Xeon Platinum 8259CL).", "Together these used 4.5 vCPU-hours.", "Its runs, timed or not, include those on the perfect crystal."]}}